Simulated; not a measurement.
{"formula": "C18H12CuS12", "space_group": "P-1", "property": "relaxed structure and formation energy", "method": {"name": "r²SCAN+rVV10", "program": "dft", "known_error": "On molecular and organic crystals with hydrogen in our tests, none with a Hubbard U, it put 14 formation energies 0.1 eV per atom below their measured enthalpies, and made volumes 5% too small, on average. Its competing phases and elements may have used any of our builds. Put on one zero, their energies agreed within 0.13 meV per atom in nine of ten, but about one magnetic run in fifty ended in another state."}, "notes": ["A learned potential took the relaxation's first steps, and DFT finished it. No distortion of lower symmetry was looked for, except any that an order of spins or orbitals brings, so the crystal may be unstable against one.", "The hull is built from a list of measured and predicted phases of these elements, in the same method. Most of those were relaxed by a learned potential and then loosely by DFT, which in a few left the potential's cell as it was.", "In our tests the cohesive energies of 22 transition metals missed by 0.4 eV per atom on average, and a compound carries its elements' errors in proportion.", "The states at the Fermi level are averaged over about 0.1 eV.", "The formation energy leaves out zero-point energy, which matters with so much hydrogen.", "The cohesive energy is relative to free atoms, and not to free molecules.", "An organic compound can lie far above the hull and still keep, since its bonds change only over high barriers.", "The groups are judged by their atoms' distances, and leave out bonds to metals.", "A label such as C1 counts that element's sites, in the structure's order.", "Our list of phases has no other structure of this formula, so none was compared.", "Without a U, r²SCAN+rVV10 can turn an insulating salt or complex with moments into a metal.", "r²SCAN+rVV10 can give a metal moments that are too large, or that the real one lacks, and can choose the wrong order."], "structure": {"cell": {"a": 6.394, "b": 7.232, "c": 12.006, "alpha": 89.85, "beta": 96.87, "gamma": 103.83}, "sites": [["Cu", "1a", 0, 0, 0], ["C", "2i", 0.1039, 0.1145, 0.2529], ["C", "2i", 0.1051, 0.5824, 0.1819], ["C", "2i", 0.2317, 0.5413, 0.0855], ["C", "2i", 0.2792, 0.6315, 0.2789], ["C", "2i", 0.3057, 0.1119, 0.223], ["C", "2i", 0.3707, 0.2151, 0.4329], ["C", "2i", 0.462, 0.2745, 0.5403], ["C", "2i", 0.4757, 0.5766, 0.1321], ["C", "2i", 0.477, 0.6301, 0.2517], ["H", "2i", 0.0236, 0.5417, 0.8019], ["H", "2i", 0.0286, 0.7013, 0.1633], ["H", "2i", 0.1699, 0.3939, 0.0551], ["H", "2i", 0.2111, 0.6338, 0.0152], ["H", "2i", 0.4226, 0.3089, 0.9111], ["H", "2i", 0.4623, 0.5511, 0.8761], ["S", "2i", 0.095, 0.1758, 0.3913], ["S", "2i", 0.1298, 0.9397, 0.839], ["S", "2i", 0.2609, 0.6892, 0.4165], ["S", "2i", 0.3068, 0.3126, 0.6437], ["S", "2i", 0.3435, 0.0533, 0.0905], ["S", "2i", 0.4779, 0.8279, 0.6704]], "relaxed_in": "r²SCAN+rVV10", "before_relaxation": {"source": "a measured one from the Crystallography Open Database", "space_group": "P-1", "cell": {"a": 6.46, "b": 7.363, "c": 12.121, "alpha": 91.06, "beta": 96.75, "gamma": 104.01}, "sites": [["Cu", "1a", 0, 0, 0], ["C", "2i", 0.104, 0.1155, 0.251], ["C", "2i", 0.1066, 0.5871, 0.185], ["C", "2i", 0.2332, 0.5467, 0.0881], ["C", "2i", 0.2797, 0.6339, 0.2831], ["C", "2i", 0.3053, 0.1162, 0.2233], ["C", "2i", 0.3723, 0.2178, 0.4308], ["C", "2i", 0.4603, 0.2782, 0.5369], ["C", "2i", 0.4755, 0.5818, 0.1351], ["C", "2i", 0.4776, 0.6334, 0.2546], ["H", "2i", 0.0006, 0.5212, 0.8022], ["H", "2i", 0.0419, 0.6885, 0.1704], ["H", "2i", 0.1793, 0.421, 0.0595], ["H", "2i", 0.2176, 0.6298, 0.0305], ["H", "2i", 0.4375, 0.3193, 0.9004], ["H", "2i", 0.4753, 0.5288, 0.8728], ["S", "2i", 0.0975, 0.1766, 0.39], ["S", "2i", 0.1272, 0.9394, 0.8387], ["S", "2i", 0.2633, 0.6887, 0.4197], ["S", "2i", 0.3079, 0.3116, 0.6407], ["S", "2i", 0.3424, 0.0583, 0.0896], ["S", "2i", 0.4789, 0.8248, 0.6722]]}}, "values": {"formation_energy_eV_per_atom": 0.095, "energy_above_hull_meV_per_atom": 199, "cohesive_energy_eV_per_atom": 4.74, "band_gap_eV": 0.0, "states_at_fermi_level_per_eV_per_atom": 0.06, "unenhanced_sommerfeld_coefficient_mJ_per_K2_per_mol_of_atoms": 0.15, "density_g_per_cm3": 2.1, "volume_Å3_per_atom": 12.44, "magnetic_order": "antiferromagnetic", "kind_of_order_is_decided_in_this_method": true, "net_moment_μB_per_formula_unit": 0.0, "covalent_groups_of_non_metals_per_formula_unit": {"C9H6S6": 2}, "dimensions_of_bonding": 0, "is_polar": false, "nearest_neighbours_Å": {"C–H": 1.09, "C–C": 1.35, "C–S": 1.71, "Cu–S": 2.28}, "neighbours": {"Cu": "4 S at 2.28 Å [CuS₄ square]", "C1, C5, C6 and C7": "1 C at 1.38 Å and 2 S at 1.71 to 1.74 Å", "C2, C3 and C8": "2 H at 1.09 to 1.10 Å (107 to 108° apart) and 2 C at 1.49 to 1.56 Å (C–C–C 103 to 108°)", "C4 and C9": "2 C at 1.35 to 1.49 Å (113° apart) and 1 S at 1.72 to 1.73 Å", "H1, H2, H3, H4, H5 and H6": "1 C at 1.09 to 1.10 Å", "S1, S3, S4 and S6": "2 C at 1.72 to 1.74 Å (95 to 96° apart)", "S2 and S5": "1 C at 1.71 Å and 1 Cu at 2.28 Å (C–S–Cu 101 to 102°)"}, "lowest_mixture_of_other_formulas": [{"formula": "CH4", "space_group": "I-43m", "share_of_atoms": 0.349, "formation_energy_eV_per_atom": -0.258, "structure_is_from": "the Materials Project"}, {"formula": "C", "share_of_atoms": 0.349}, {"formula": "S", "share_of_atoms": 0.233}, {"formula": "CuS2", "space_group": "Pnnm", "share_of_atoms": 0.07, "formation_energy_eV_per_atom": -0.214, "structure_is_from": "the Materials Project"}], "energy_above_that_mixture_meV_per_atom": 199}, "measured": ["Measured at 293 K: a = 6.460 Å, b = 7.363 Å, c = 12.121 Å, α = 91.06°, β = 96.75° and γ = 104.01° (Inorganic Chemistry, 2010; COD 4316093). The relaxed volume is 3.6% smaller. In the measured cell, the relaxed fractional coordinates put every atom but H within 0.06 Å of its measured place, and every H within 0.21 Å. A measured place of H is often rough, above all where it was found with X-rays, which hardly see H and put it too near the atom that it is bonded to.", "Measured: volume 12.90 Å³/atom (293 K, diffraction)."], "notes_on_the_results": {"notes": ["The strongest bonds, judged by their lengths, form separate CuC₁₈H₁₂S₁₂ groups, and the shortest contact between those is H–H at 2.44 Å. Between atoms other than H it is C–C at 3.33 Å.", "The formation energy is relative to fcc Cu, graphite, H₂ molecules and orthorhombic S₈.", "Its Fermi level lies about 0.6 eV below a gap of about 1.2 eV, with 6 holes between them for every 86 atoms."]}, "run_times": {"relaxation_and_ground_state": ["The learned potential PET-MAD, first guess at the structure, which DFT may not use (43 atoms): 18 s on 4 vCPUs (Intel Xeon).", "r²SCAN+rVV10 single point, 13 runs: from 14 s (43 atoms, 80 k-points, light settings) to 46 s (86 atoms, 45 k-points, spin-polarised, light settings) on 16 vCPUs (AMD EPYC), summing to 7.0 min.", "r²SCAN+rVV10 relaxation, 5 runs (spin-polarised): from 78 s (43 atoms, 192 k-points, 2 steps) to 2.2 min (86 atoms, 45 k-points, 7 steps) on 16 vCPUs (AMD EPYC), summing to 8.3 min.", "r²SCAN+rVV10 single point with band energies, 2 runs (86 atoms, 96 k-points, bands at 154 k-points, spin-polarised): 4.4 to 5.2 min each on 16 vCPUs (AMD EPYC).", "Together these used 6.7 vCPU-hours."]}}